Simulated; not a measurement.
{"formula": "Y2FeSi2", "space_group": "Immm", "property": "electric field gradients and quadrupole couplings", "method": {"name": "r²SCAN", "program": "dft", "known_error": "In our tests on 74 crystals, none a known magnet or with a U, 83 quadrupole couplings lay typically 10% from the measured ones, but small ones can be far off, and in four salts with nearly degenerate d orbitals Fe's Mössbauer splittings were mostly 1.6 to 3 times too large."}, "notes": ["The gradients are for atoms at rest. Vzz is the tensor's principal value of largest size.", "The gradients are those of the magnetic state, whose order, uneven filling of the orbitals or slight distortion can give a site a gradient or an asymmetry that the structure's symmetry forbids. Where it makes a site's atoms differ, the largest is given.", "The remaining notes are on the crystal's structure and ground state.", "r²SCAN puts the magnetic metals Cr, Fe and Co too low in energy beside many of their compounds, so one that has been made can seem unstable, most of all where that element is among its competing phases.", "r²SCAN can give a metal moments that are too large, or that the real one lacks, and can choose the wrong order."], "caution": "Some of these results are doubtful; see the notes after them.", "values": {"sites": {"Y": {"Vzz_1e21_V_per_m2": -0.83, "asymmetry": 0.15}, "Fe": {"Vzz_1e21_V_per_m2": -4.69, "asymmetry": 0.65, "Vzz_axis": "along a"}, "Si": {"Vzz_1e21_V_per_m2": 4.61, "asymmetry": 0.32}}}, "structure": {"cell": {"a": 4.001, "b": 5.554, "c": 8.833}, "sites": [["Y", "4i", 0, 0, 0.3044], ["Fe", "2b", 0, 0.5, 0.5], ["Si", "4g", 0, 0.232, 0]], "relaxed_in": "r²SCAN", "starting_structure": "a calculated one from the Alexandria database"}, "ground_state": {"method": "r²SCAN", "program": "dft", "energy_above_hull_meV_per_atom": 65, "magnetic_order": "antiferromagnetic"}, "notes_on_the_results": {"notes": ["By Löwdin's projections, Fe's d orbitals hold 6.72 electrons, and dxy + dx²−y² − (dxz + dyz)/2 − dz² is −0.11, with z along the axis of Vzz. These counts move charge from anions to cations, so they compare only between sites with like neighbours, and to about 0.03 electron. A positive imbalance makes Vzz more positive, but uneven p orbitals, which aren't counted, often outweigh it.", "At Y and Si, a coarser mesh of k-points may change the gradient by up to a quarter, or by 0.04 × 10²¹ V/m² where it is small.", "The remaining notes are on the crystal's structure and ground state.", "Another structure of this formula, one from the Materials Project in space group C2/m, lies 42 meV per atom below the crystal."]}, "run_times": {"this_property": ["r²SCAN single point with electric field gradients, 2 runs (10 atoms, spin-polarised): 75 s (2,250 k-points) and 1.9 min (980 k-points) on 16 vCPUs (Intel Xeon).", "r²SCAN single point (10 atoms, 450 k-points, spin-polarised): 31 s on 16 vCPUs (Intel Xeon).", "Together these used 59 vCPU-minutes."]}}